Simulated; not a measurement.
{"material": "YIn on ZnO(0001)", "family": "contacts to zinc oxide and gallium oxide", "design": {"semiconductor": "ZnO", "face": "(0001)", "contact": "YIn"}, "name": "YIn on ZnO(0001)", "semiconductor": "ZnO", "semiconductor_face": "(0001)", "contact": "YIn", "contact_structure": "relaxed from COD 1539397", "contact_space_group": "Pm-3m", "spin": "none, so any magnetic order is left out", "terminating_element": null, "segregated_element": null, "method": "Periodic cells of alternating semiconductor and contact, each with two interfaces and its own orientation of the contact, which takes the strain. The learned potential PET-MAD chose each cell's endings and arrangement. Our DFT code then relaxed all but the semiconductor's middle in r²SCAN (PAW, 480 eV). A barrier joins r²SCAN's Fermi level to the bulk's HSE06 band edges through the electrostatic potential in that middle, with spin–orbit coupling in the valence edge. It is the named face's, and the interface energy is the mean of that face's and the opposite one's. The interface energy is against the bulk semiconductor and the strained contact, whose strain energy is the learned potential's, at the chemical potentials given, which are in the middle of any range that is left free, and against the pure element for any added atoms. That with no reservoir has each cell at the potentials that favour it least, of those that the two crystals allow. A relaxation has settled once its forces are under 0.12 eV/Å and the next step promises under 0.03 eV, or once they are under 0.35 eV/Å and two steps have gained under 0.03 eV.", "check_against_measurements": {"summary": "This method failed its comparison with measurements on such contacts. Against published electron barriers of 28 contacts on ZnO and β-Ga₂O₃, it was 0.57 eV off (root mean square), and 0.28 eV too low on average. The difference between two contacts was 0.75 eV off, which is worse than the 0.25 eV of predicting none, as it makes barriers vary with the metal far more than measured ones do. Compounds and interface energies are unchecked. That comparison came before the search was made to favour stoichiometric faces, and a rerun of most of its cases was still worse than predicting none. The calculated gaps of ZnO and β-Ga₂O₃ are only 2.50 and 4.19 eV, against a measured 3.35 (as quoted in Allen's thesis, University of Canterbury, 2008) and 4.88 (as quoted by Mock et al., Physical Review B 96, 245205, 2017), so hole barriers are probably too low. So these values are this method's, and aren't known to be a real contact's.", "properties": {}}, "notes": ["on this polar face the barrier is rough, as the potential's slope in the semiconductor's middle is followed in a straight line to the face", "every interface is clean and at 0 K; the search lets the outer 3 to 4 Å of each crystal mix, which for a reactive metal can take up most or all of the contact, as that may be only 11 Å thick", "the search is short and can miss the lowest arrangement, and the barriers have no image lowering or band bending", "the k-mesh is shifted to leave out the zone's centre, so states at a band's very edge aren't sampled; a negative barrier means that the Fermi level lies in the band, and its size is rough", "VASP supplied the band edges' small steps from the k-mesh to the true extrema, and the spin–orbit shift", "in choosing the cells, any more or less O than a stoichiometric face has was priced at whichever end of the semiconductor's range of chemical potentials favours it least", "the search could add or remove outer atoms, so the element that meets the contact needn't be the one that usually ends this face"], "caution": "Some of these results are doubtful; see the notes after them.", "electron_barrier_eV": 0.57, "hole_barrier_eV": 1.93, "hse06_band_gap_eV": 2.5, "interface_energy_J_per_m2": -4.86, "interface_energy_with_no_reservoir_J_per_m2": -2.33, "values_are": "means over the cells", "cells_without_a_result": 0, "barrier_standard_error_eV": 0.34, "barrier_standard_error_is": "from these cells' scatter", "chemical_potentials_against_the_elements_eV": {"Zn": -1.64, "O": -1.64, "Y": -0.62, "In": -0.62}, "cells": [{"contact_face": "(100)", "contact_strains_percent": [5.7, 1.7], "area_angstrom2": 45.4, "formula": "In12O46Y18Zn40", "electron_barrier_eV": 0.91, "hole_barrier_eV": 1.59, "interface_energy_J_per_m2": -4.62, "rough_electron_barrier_at_the_opposite_face_eV": -1.07, "depth_of_the_deepest_atom_whose_bonding_differs_from_the_bulks_angstrom": 5.2, "k_mesh": [6, 4, 1], "largest_force_eV_per_angstrom": 0.137, "relaxation_settled": true, "thickest_mixed_layer_angstrom": 2.0, "contact_atoms": 30, "contact_atoms_over_3.6_angstrom_from_the_semiconductors": 18, "structure_from_the_learned_potential": {"lattice_angstrom": [[0.0, 5.61, 0.0], [-8.097, -2.805, 0.0], [-1.321, 1.037, 40.517]], "species": ["In", "In", "In", "Y", "Y", "O", "Y", "O", "O", "O", "O", "Zn", "Y", "Zn", "O", "Zn", "Zn", "Zn", "O", "O", "O", "O", "O", "Zn", "Zn", "Zn", "Zn", "Zn", "O", "O", "O", "O", "O", "Zn", "Zn", "Zn", "Zn", "Zn", "O", "O", "O", "O", "O", "Zn", "Zn", "Zn", "Zn", "Zn", "O", "O", "O", "O", "O", "Zn", "Zn", "Zn", "Zn", "Zn", "O", "O", "O", "O", "O", "Zn", "Zn", "Zn", "Zn", "Zn", "O", "O", "O", "O", "O", "Zn", "Zn", "Zn", "Zn", "Zn", "Zn", "Zn", "Zn", "Zn", "O", "O", "O", "O", "Zn", "Y", "O", "Y", "O", "O", "O", "O", "Y", "O", "Y", "Y", "In", "In", "In", "Y", "Y", "Y", "In", "In", "In", "Y", "Y", "Y", "In", "In", "In", "Y", "Y", "Y"], "cartesian_positions_angstrom": [[-4.816, -0.062, -15.905], [-2.326, 3.555, -15.765], [-7.311, -2.022, -15.74], [-2.112, 0.715, -13.873], [-7.644, 0.717, -13.526], [-4.072, 0.191, -13.283], [-4.782, 3.687, -13.106], [-0.969, 4.962, -12.627], [-1.029, 2.094, -12.54], [-6.301, 2.18, -12.381], [-6.402, -0.709, -12.233], [-5.135, 0.761, -11.674], [-7.838, -2.117, -11.382], [-1.55, 3.575, -11.224], [-3.559, 3.437, -11.149], [-3.699, 1.781, -10.026], [-4.159, -0.686, -9.978], [-0.083, 3.774, -9.388], [-6.632, 1.829, -8.299], [-8.074, -0.827, -8.285], [-4.778, -1.003, -8.185], [-3.279, 1.86, -8.155], [-1.528, 4.664, -8.054], [-4.995, 2.73, -7.549], [-6.385, -0.027, -7.533], [-3.139, -0.032, -7.462], [-8.089, -2.637, -7.476], [-1.675, 2.781, -7.454], [-6.456, -0.003, -5.578], [-3.24, -0.003, -5.522], [-4.883, 2.791, -5.594], [0.015, 0.034, -5.53], [-1.631, 2.794, -5.512], [0.014, 1.897, -4.887], [-4.856, -0.959, -4.901], [-6.486, 1.858, -4.898], [-1.601, 4.681, -4.9], [-3.268, 1.87, -4.894], [0.0, 1.87, -2.929], [-4.858, -0.935, -2.929], [-6.478, 1.87, -2.929], [-1.619, 4.675, -2.929], [-3.239, 1.87, -2.929], [-6.478, 0.0, -2.296], [-3.239, 0.0, -2.296], [-4.858, 2.805, -2.296], [0.0, 0.0, -2.296], [-1.619, 2.805, -2.296], [-6.478, 0.0, -0.316], [-3.239, 0.0, -0.316], [-4.858, 2.805, -0.316], [0.0, 0.0, -0.316], [-1.619, 2.805, -0.316], [0.0, 1.87, 0.316], [-4.858, -0.935, 0.316], [-6.478, 1.87, 0.316], [-1.619, 4.675, 0.316], [-3.239, 1.87, 0.316], [0.0, 1.87, 2.296], [-4.858, -0.935, 2.296], [-6.478, 1.87, 2.296], [-1.619, 4.675, 2.296], [-3.239, 1.87, 2.296], [-6.478, 0.0, 2.929], [-3.239, 0.0, 2.929], [-4.858, 2.805, 2.929], [0.0, 0.0, 2.929], [-1.619, 2.805, 2.929], [-6.477, -0.001, 4.936], [-3.293, 0.017, 4.922], [-4.879, 2.79, 4.957], [0.007, -0.012, 4.97], [-1.565, 2.827, 4.919], [0.038, 1.841, 5.57], [-4.874, -0.904, 5.702], [-6.51, 1.828, 5.603], [-1.662, 4.718, 5.278], [-3.223, 1.912, 5.624], [-6.229, -0.305, 7.889], [-5.037, 3.098, 7.558], [-3.026, 0.868, 7.804], [-1.712, 2.94, 7.587], [-8.111, -0.914, 7.616], [-6.625, 1.78, 7.808], [-4.018, 2.235, 9.007], [-1.934, 4.807, 8.282], [-0.174, 0.146, 8.568], [-3.434, 4.208, 10.062], [-5.571, -0.479, 9.869], [-5.891, 1.674, 10.123], [-7.701, 3.002, 10.499], [-1.883, 3.1, 11.195], [-4.782, 3.026, 11.539], [-2.68, 0.099, 11.451], [-6.502, -1.215, 11.81], [-6.828, 0.884, 12.018], [-0.782, 4.642, 12.112], [-3.118, 1.886, 12.44], [-6.15, 0.981, 14.417], [-0.57, 1.729, 14.466], [-3.606, 4.668, 14.51], [-3.41, 1.787, 16.087], [-0.814, 4.497, 16.009], [-6.147, -1.815, 16.031], [-3.594, 4.592, 17.791], [-0.61, 1.736, 17.776], [-6.149, 1.021, 17.894], [-3.326, 1.709, 19.598], [-0.874, 4.511, 19.607], [-6.149, -1.786, 19.59], [-3.587, 4.558, 21.402], [-0.58, 1.783, 21.432], [-6.174, 1.004, 21.299], [-3.365, 1.724, 23.07], [-0.835, 4.583, 23.211], [-6.13, -1.848, 23.143]]}, "structure_relaxed_in_r2scan": {"lattice_angstrom": [[0.0, 5.61, 0.0], [-8.097, -2.805, 0.0], [-1.324, 1.122, 40.616]], "species": ["In", "In", "In", "Y", "Y", "O", "Y", "O", "O", "O", "O", "Zn", "Y", "Zn", "O", "Zn", "Zn", "Zn", "O", "O", "O", "O", "O", "Zn", "Zn", "Zn", "Zn", "Zn", "O", "O", "O", "O", "O", "Zn", "Zn", "Zn", "Zn", "Zn", "O", "O", "O", "O", "O", "Zn", "Zn", "Zn", "Zn", "Zn", "O", "O", "O", "O", "O", "Zn", "Zn", "Zn", "Zn", "Zn", "O", "O", "O", "O", "O", "Zn", "Zn", "Zn", "Zn", "Zn", "O", "O", "O", "O", "O", "Zn", "Zn", "Zn", "Zn", "Zn", "Zn", "Zn", "Zn", "Zn", "O", "O", "O", "O", "Zn", "Y", "O", "Y", "O", "O", "O", "O", "Y", "O", "Y", "Y", "In", "In", "In", "Y", "Y", "Y", "In", "In", "In", "Y", "Y", "Y", "In", "In", "In", "Y", "Y", "Y"], "cartesian_positions_angstrom": [[-4.803, -0.013, -15.978], [-2.268, 3.533, -15.734], [-7.316, -2.015, -15.711], [-2.035, 0.721, -13.924], [-7.59, 0.726, -13.558], [-3.941, 0.145, -13.229], [-4.742, 3.696, -13.208], [-0.902, 4.969, -12.622], [-0.976, 2.094, -12.521], [-6.21, 2.176, -12.388], [-6.334, -0.689, -12.245], [-5.054, 0.753, -11.726], [-7.758, -2.11, -11.423], [-1.539, 3.589, -11.292], [-3.555, 3.422, -11.141], [-3.707, 1.788, -10.031], [-4.114, -0.694, -9.996], [-0.113, 3.778, -9.391], [-6.644, 1.836, -8.298], [-8.092, -0.817, -8.294], [-4.798, -1.0, -8.222], [-3.296, 1.863, -8.163], [-1.56, 4.665, -8.074], [-5.011, 2.741, -7.554], [-6.403, -0.018, -7.537], [-3.17, -0.03, -7.458], [-8.115, -2.637, -7.492], [-1.69, 2.786, -7.46], [-6.466, -0.003, -5.584], [-3.252, -0.003, -5.525], [-4.892, 2.794, -5.6], [0.002, 0.032, -5.542], [-1.641, 2.793, -5.519], [0.005, 1.895, -4.884], [-4.868, -0.957, -4.893], [-6.498, 1.862, -4.895], [-1.61, 4.681, -4.896], [-3.278, 1.873, -4.888], [0.0, 1.87, -2.929], [-4.858, -0.935, -2.929], [-6.478, 1.87, -2.929], [-1.619, 4.675, -2.929], [-3.239, 1.87, -2.929], [-6.478, 0.0, -2.296], [-3.239, 0.0, -2.296], [-4.858, 2.805, -2.296], [0.0, 0.0, -2.296], [-1.619, 2.805, -2.296], [-6.478, 0.0, -0.316], [-3.239, 0.0, -0.316], [-4.858, 2.805, -0.316], [0.0, 0.0, -0.316], [-1.619, 2.805, -0.316], [0.0, 1.87, 0.316], [-4.858, -0.935, 0.316], [-6.478, 1.87, 0.316], [-1.619, 4.675, 0.316], [-3.239, 1.87, 0.316], [0.0, 1.87, 2.296], [-4.858, -0.935, 2.296], [-6.478, 1.87, 2.296], [-1.619, 4.675, 2.296], [-3.239, 1.87, 2.296], [-6.478, 0.0, 2.929], [-3.239, 0.0, 2.929], [-4.858, 2.805, 2.929], [0.0, 0.0, 2.929], [-1.619, 2.805, 2.929], [-6.503, -0.061, 4.929], [-3.233, -0.119, 4.888], [-4.9, 2.722, 4.888], [-0.001, -0.019, 4.908], [-1.636, 2.721, 4.884], [-0.05, 1.801, 5.627], [-4.856, -0.975, 5.583], [-6.529, 1.802, 5.517], [-1.639, 4.602, 5.64], [-3.235, 1.782, 5.614], [-5.9, -0.426, 7.878], [-4.836, 2.996, 7.442], [-3.075, 1.288, 7.921], [-0.343, 3.929, 7.564], [-7.874, -0.807, 7.684], [-6.379, 1.583, 7.754], [-4.066, 2.471, 9.196], [-2.229, 5.782, 9.162], [-0.482, 0.81, 8.973], [-3.437, 4.339, 10.188], [-5.542, -0.37, 9.971], [-5.938, 1.784, 10.105], [-7.715, 3.148, 10.682], [-1.827, 3.139, 11.287], [-4.82, 3.064, 11.659], [-2.921, -0.062, 12.086], [-6.441, -1.116, 11.914], [-6.815, 0.989, 12.113], [-0.767, 4.698, 12.221], [-3.151, 1.992, 12.53], [-6.14, 1.163, 14.454], [-0.573, 1.813, 14.547], [-3.539, 4.797, 14.46], [-3.418, 1.898, 16.165], [-0.772, 4.594, 16.129], [-6.08, -1.633, 16.077], [-3.54, 4.686, 17.914], [-0.597, 1.828, 17.868], [-6.115, 1.116, 17.957], [-3.318, 1.8, 19.682], [-0.826, 4.614, 19.682], [-6.143, -1.693, 19.652], [-3.551, 4.626, 21.412], [-0.588, 1.865, 21.453], [-6.164, 1.079, 21.374], [-3.368, 1.761, 23.12], [-0.816, 4.655, 23.265], [-6.114, -1.705, 23.212]]}}, {"contact_face": "(111)", "contact_strains_percent": [5.7, 5.7], "area_angstrom2": 27.3, "formula": "In6O28Y10Zn24", "electron_barrier_eV": 0.23, "hole_barrier_eV": 2.26, "interface_energy_J_per_m2": -5.1, "rough_electron_barrier_at_the_opposite_face_eV": -0.33, "depth_of_the_deepest_atom_whose_bonding_differs_from_the_bulks_angstrom": 5.6, "k_mesh": [6, 6, 1], "largest_force_eV_per_angstrom": 0.094, "relaxation_settled": true, "thickest_mixed_layer_angstrom": 4.2, "contact_atoms": 16, "contact_atoms_over_3.6_angstrom_from_the_semiconductors": 7, "structure_from_the_learned_potential": {"lattice_angstrom": [[0.0, 5.61, 0.0], [-4.858, -2.805, 0.0], [1.411, 3.445, 40.694]], "species": ["In", "Y", "In", "Y", "O", "O", "O", "Y", "Y", "Zn", "Zn", "Zn", "O", "O", "O", "Zn", "Zn", "Zn", "O", "O", "O", "Zn", "Zn", "Zn", "O", "O", "O", "Zn", "Zn", "Zn", "O", "O", "O", "Zn", "Zn", "Zn", "O", "O", "O", "Zn", "Zn", "Zn", "O", "O", "O", "Zn", "Zn", "Zn", "Zn", "Zn", "Zn", "O", "O", "O", "Y", "Y", "O", "O", "O", "Y", "In", "O", "In", "Y", "In", "Y", "In", "Y"], "cartesian_positions_angstrom": [[-1.651, 2.685, -18.039], [-0.026, -0.085, -17.366], [-3.212, 0.024, -16.293], [-1.628, 2.81, -14.498], [-3.257, 3.522, -13.311], [-0.208, 3.863, -13.284], [-1.43, 1.061, -13.275], [-3.247, 0.009, -12.922], [-0.004, 0.009, -12.106], [-2.125, 4.366, -10.087], [-2.734, 1.601, -10.083], [-0.034, 2.457, -10.085], [-1.656, -0.952, -8.155], [-3.203, 1.846, -8.147], [-4.851, -0.892, -8.15], [0.0, 5.61, -7.617], [-1.617, 2.806, -7.448], [-3.236, -0.001, -7.44], [-3.238, 0.001, -5.499], [-0.001, 0.002, -5.615], [-1.619, 2.805, -5.506], [-0.001, 1.844, -4.895], [-1.597, 4.686, -4.894], [-3.262, 1.884, -4.895], [0.0, 1.87, -2.929], [-1.619, 4.675, -2.929], [-3.239, 1.87, -2.929], [-3.239, 0.0, -2.296], [0.0, 0.0, -2.296], [-1.619, 2.805, -2.296], [-3.239, 0.0, -0.316], [0.0, 0.0, -0.316], [-1.619, 2.805, -0.316], [0.0, 1.87, 0.316], [-1.619, 4.675, 0.316], [-3.239, 1.87, 0.316], [0.0, 1.87, 2.296], [-1.619, 4.675, 2.296], [-3.239, 1.87, 2.296], [-3.239, 0.0, 2.929], [0.0, 0.0, 2.929], [-1.619, 2.805, 2.929], [-3.239, -0.007, 4.933], [-0.031, 0.009, 4.916], [-1.59, 2.812, 4.914], [0.007, 1.88, 5.75], [-1.628, 4.684, 5.745], [-3.238, 1.889, 5.142], [-3.237, 1.135, 8.954], [-4.799, -1.444, 8.082], [-1.65, 4.167, 8.074], [-3.242, 3.215, 9.224], [-1.426, 0.885, 9.391], [-0.187, 3.685, 9.394], [-0.026, 5.539, 10.926], [-1.599, 2.731, 10.925], [-1.62, 4.576, 12.012], [-4.859, -1.028, 12.029], [-3.243, 1.73, 11.923], [-3.255, -0.079, 13.029], [-1.504, 3.424, 15.107], [-4.101, 0.062, 15.114], [-0.117, 6.404, 16.141], [-3.259, 0.898, 16.826], [-1.632, 3.631, 18.19], [-0.105, 6.281, 19.349], [-3.419, 0.593, 20.185], [-1.833, 3.352, 21.292]]}, "structure_relaxed_in_r2scan": {"lattice_angstrom": [[0.0, 5.61, 0.0], [-4.858, -2.805, 0.0], [1.525, 3.56, 40.721]], "species": ["In", "Y", "In", "Y", "O", "O", "O", "Y", "Y", "Zn", "Zn", "Zn", "O", "O", "O", "Zn", "Zn", "Zn", "O", "O", "O", "Zn", "Zn", "Zn", "O", "O", "O", "Zn", "Zn", "Zn", "O", "O", "O", "Zn", "Zn", "Zn", "O", "O", "O", "Zn", "Zn", "Zn", "O", "O", "O", "Zn", "Zn", "Zn", "Zn", "Zn", "Zn", "O", "O", "O", "Y", "Y", "O", "O", "O", "Y", "In", "O", "In", "Y", "In", "Y", "In", "Y"], "cartesian_positions_angstrom": [[-1.736, 2.649, -18.172], [-0.036, -0.104, -17.296], [-3.163, 0.05, -16.323], [-1.605, 2.822, -14.486], [-3.249, 3.553, -13.355], [-0.177, 3.862, -13.298], [-1.432, 1.078, -13.276], [-3.228, 0.016, -12.842], [0.014, 0.02, -12.128], [-2.083, 4.435, -10.089], [-2.792, 1.589, -10.074], [0.031, 2.448, -10.078], [-1.66, -0.95, -8.138], [-3.197, 1.853, -8.134], [-4.856, -0.882, -8.139], [-0.0, 5.617, -7.632], [-1.616, 2.813, -7.448], [-3.238, 0.004, -7.432], [-3.24, 0.004, -5.488], [-0.001, 0.004, -5.616], [-1.62, 2.809, -5.498], [-0.003, 1.846, -4.899], [-1.595, 4.69, -4.9], [-3.262, 1.889, -4.9], [0.0, 1.87, -2.929], [-1.619, 4.675, -2.929], [-3.239, 1.87, -2.929], [-3.239, 0.0, -2.296], [0.0, 0.0, -2.296], [-1.619, 2.805, -2.296], [-3.239, 0.0, -0.316], [0.0, 0.0, -0.316], [-1.619, 2.805, -0.316], [0.0, 1.87, 0.316], [-1.619, 4.675, 0.316], [-3.239, 1.87, 0.316], [0.0, 1.87, 2.296], [-1.619, 4.675, 2.296], [-3.239, 1.87, 2.296], [-3.239, 0.0, 2.929], [0.0, 0.0, 2.929], [-1.619, 2.805, 2.929], [-3.24, -0.004, 4.916], [-0.031, 0.012, 4.905], [-1.591, 2.814, 4.902], [0.003, 1.89, 5.754], [-1.626, 4.69, 5.75], [-3.24, 1.893, 5.171], [-3.24, 1.126, 8.956], [-4.789, -1.472, 8.104], [-1.682, 4.132, 8.094], [-3.238, 3.222, 9.24], [-1.429, 0.9, 9.418], [-0.193, 3.715, 9.416], [-0.031, 5.544, 10.952], [-1.595, 2.746, 10.934], [-1.612, 4.577, 12.065], [-4.832, -1.004, 12.01], [-3.234, 1.736, 11.92], [-3.255, -0.051, 13.041], [-1.604, 3.309, 15.234], [-4.193, 0.033, 15.094], [-0.17, 6.256, 15.956], [-3.263, 0.762, 16.799], [-1.567, 3.574, 18.236], [-0.03, 6.335, 19.221], [-3.394, 0.689, 20.191], [-1.821, 3.449, 21.321]]}}], "notes_on_the_results": {"notes": ["in cells 1 and 2 one or more of the contact's atoms have at least four O neighbours, as in their oxide, which the mixed layer's thickness can miss; the barrier is that of this reacted interface", "in cells 1 and 2 the two interfaces together hold much more O than the semiconductor's formula gives, as the search could add and remove atoms; a real contact with less O to draw on could have another barrier", "at electron barriers under 0.37 eV the Fermi level is inside r²SCAN's own conduction band, whose electrons may hold the barrier up", "in all of its cells the two crystals have mixed, so the interface isn't abrupt: the barrier there is that of the mixed layer found, and not of the contact's own crystal and face, and the interface energy includes the heat of that reaction, as far as this thin cell and short search let it go", "the search could add or remove atoms at the chemical potentials given, as if from a reservoir, and the interface energy includes what that gained; had the two crystals been their only source, with pure elements left over, the same cells would give −2.33 J/m², or less if those elements reacted in turn"]}, "run_times": ["structure search with the learned potential PET-MAD, 2 runs (68 to 116 atoms): 408 to 840 s each on 16 vCPUs (AMD EPYC).", "r²SCAN relaxation in our DFT code, 2 runs (68 to 116 atoms): 389 to 812 s each on 16 vCPUs (AMD EPYC, Intel Xeon).", "r²SCAN single point in our DFT code (116 atoms): 632 s on 16 vCPUs (AMD EPYC).", "r²SCAN single point in our DFT code (68 atoms): 56 s on 16 vCPUs (AMD EPYC)."]}